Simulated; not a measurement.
{"formula": "KAu(N3)4", "space_group": "C2/c", "property": "band gap", "method": {"name": "HSE06, without phonons or spin–orbit coupling, but for the values that name the coupling", "program": "dft", "known_error": "In our tests on 150 semiconductors to which it gave 1 to 4 eV, HSE06 missed the measured gap by 0.3 eV on average, and was up to about 1 eV too narrow in ionic ones."}, "notes": ["HSE06's band edges were sought on its k-mesh, at points where the ground state's bands lie at or near their edges, and where its own levels pointed to a narrower gap. So a place that symmetry doesn't fix is usually taken from those bands, and is only rough.", "The change that spin–orbit coupling makes to the gap is from HSE06 made self-consistent with it.", "Coordinates of k are in the reciprocal axes of the conventional cell.", "The remaining notes are on the crystal's structure and ground state.", "r²SCAN makes azides too stable beside N₂. So an azide can seem stable though the real one would release energy by giving off N₂."], "structure": {"cell": {"a": 10.767, "b": 10.444, "c": 7.651, "beta": 91.94}, "sites": [["K", "4e", 0, 0.0814, 0.25], ["Au", "4e", 0, 0.4924, 0.25], ["N", "8f", 0.0909, 0.1734, 0.9234], ["N", "8f", 0.1069, 0.2747, 0.8713], ["N", "8f", 0.1204, 0.3459, 0.3171], ["N", "8f", 0.1355, 0.3786, 0.8167], ["N", "8f", 0.1884, 0.099, 0.5455], ["N", "8f", 0.2177, 0.3775, 0.3877]], "relaxed_in": "r²SCAN", "starting_structure": "a calculated one from the Materials Project"}, "values": {"band_gap_eV": 2.63, "gap_type": "indirect", "valence_top_at": "near k = (0.75, 0, −0.21)", "conduction_bottom_at": "near k = (0.02, 0.25, −0.04)", "least_direct_gap_eV": 2.7, "least_direct_gap_at": "near k = (0.34, 0.39, −0.24)", "band_gap_with_spin_orbit_eV": 2.65, "least_direct_gap_with_spin_orbit_eV": 2.73}, "ground_state": {"method": "r²SCAN", "program": "dft", "energy_above_hull_meV_per_atom": 572, "band_gap_eV": 1.75, "band_gap_with_spin_orbit_eV": 1.75, "magnetic_order": "none"}, "run_times": {"this_property": ["HSE06 single point with band energies, 2 runs (28 atoms): 23 s (12 k-points, bands at 3 k-points) and 31 s (3×3×3 k-mesh, bands at 8 k-points) on 16 vCPUs (AMD EPYC).", "HSE06+SOC single point with band energies (28 atoms, 12 k-points, bands at 3 k-points): 1.7 min on 32 vCPUs (AMD EPYC).", "Together these used 68 vCPU-minutes."]}}